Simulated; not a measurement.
{"material": "amorphous B₃₅Si₃₁C₂₅O₉ at 2.072 g/cm³", "family": "covalent amorphous films", "design": {"base": "B", "second": "O", "second_percent": 9, "third": "Si", "third_percent": 31, "fourth": "C", "fourth_percent": 25, "packing": 81}, "nominal_atomic_percent": {"B": 35.0, "C": 25.0, "O": 9.0, "Si": 31.0}, "method": "One cell of this glass, which learned potentials quenched from the melt and DFT then relaxed. One cell's values scatter about the glass's. Springs hindered gas molecules from forming while it was hot, and O from bonding to C or H. The density is an input. So fast a quench leaves far more dangling bonds than a real film has, and the composition may really crystallise or unmix. VASP then calculated the cells in r²SCAN+rVV10 at one k-point, without spin. A cell counts as relaxed if no force is over 0.15 eV/Å. A learned potential proposes how the ions follow a strain or a field, and directions in which it slides are pinned. That can leave one cell's modulus a fifth too high. The moduli are Voigt's averages, an upper bound. Neighbours are counted within 0.4 Å of the sum of their covalent radii but not across four-membered rings, and their means are over the atoms other than hydrogen. The mean bond length averages each kind of bond's median, and leaves out bonds to hydrogen. The formation energy is from the elements' crystals and molecules, whose runs had their own cutoff and k-meshes, with no correction. The electrons' responses are plain r²SCAN's. The spectrum is of independent electrons on a finer mesh, with the empty bands raised by HSE06's shift. The index is at 633 nm, from ε∞ in a finite field, with that spectrum's dispersion. A defect's absorption can pull a cell's index below √ε∞.", "check_against_measurements": {"summary": "Against measurements on deposited films, at their measured densities, this method's mean error, and its root-mean-square error in a change, were: Young's modulus 15% high and 31% (9 cases, and 4 with no value); index 31% high and 76% (10 cases, and 7 with no value); dielectric constant κ 4% low and 23% (13 cases, and 1 with no value). Over amorphous materials of all sorts, they were 1% high and 2% for 50 bond lengths, and 1% high and 13% for 53 coordination numbers. The index did no better than predicting no change. No formation energy or thermal conductivity was compared.", "properties": {"Young's modulus": {"bar": "missed, with an error in a change of 31%, against a bar of 22% and 143% for predicting no change", "least_change_taken_as_resolved": "37%"}, "dielectric constant κ": {"bar": "missed, with an error in a change of 23%, against a bar of 15% and 40% for predicting no change", "least_change_taken_as_resolved": "27%"}, "mean bond length": {"bar": "missed, with an error in a change of 2.7% among films, against a bar of 2% and 22% for predicting no change", "least_change_taken_as_resolved": "4%"}, "mean coordination number": {"bar": "missed, with an error in a change of 13% (15% among films), against a bar of 10% and 69% for predicting no change", "least_change_taken_as_resolved": "17%"}}, "failed": {"refractive index": "an error in a change of 76%, against a bar of 3.5% and 18% for predicting no change"}}, "atoms_in_the_cell": {"B": 36, "C": 26, "O": 9, "Si": 32}, "density_g_per_cm3": 2.072, "youngs_modulus_gpa": 141.093, "mean_coordination": 3.825, "mean_bond_length_angstrom": 1.867, "formation_energy_ev_per_atom": -0.018, "pressure_gpa": -7.1, "bulk_modulus_gpa": 73.671, "shear_modulus_gpa": 59.745, "hse06_gap_between_levels_at_gamma_ev": 0.36, "failures": ["It gave no response to a field. Its gap in r²SCAN is under 0.25 eV, which is too narrow for a finite field."], "structure_from_the_learned_potential": {"cubic_cell_side_angstrom": 11.181, "positions_angstrom": {"B": [[8.714, 2.353, 2.874], [9.748, 1.779, 11.048], [8.481, 0.858, 3.782], [2.524, 8.804, 10.54], [8.3, 9.103, 3.604], [1.871, 8.668, 2.486], [0.511, 10.862, 3.166], [6.631, 8.041, 3.422], [10.214, 0.09, 2.401], [6.809, 1.014, 4.96], [8.991, 2.428, 4.58], [2.827, 8.471, 4.75], [10.133, 1.602, 1.535], [8.006, 10.848, 9.682], [0.164, 6.516, 5.934], [4.872, 3.562, 4.561], [0.509, 11.18, 8.009], [6.266, 2.538, 4.32], [7.106, 1.757, 2.934], [7.511, 2.697, 5.523], [8.384, 1.111, 5.539], [2.478, 3.739, 3.136], [9.065, 10.479, 3.332], [8.384, 5.881, 10.526], [4.585, 3.697, 8.047], [7.678, 3.36, 3.724], [2.685, 8.07, 0.945], [1.115, 8.873, 6.774], [0.954, 6.528, 3.922], [8.86, 3.804, 9.428], [9.451, 0.611, 9.937], [9.464, 3.985, 0.851], [4.094, 2.496, 5.728], [6.234, 4.714, 10.184], [5.837, 1.274, 1.921], [3.992, 4.031, 3.108]], "C": [[10.35, 3.114, 5.09], [5.569, 7.8, 9.809], [7.192, 7.024, 7.383], [8.336, 9.557, 8.891], [9.602, 3.279, 10.68], [6.596, 7.424, 1.862], [7.622, 4.978, 3.556], [8.092, 7.764, 4.272], [5.306, 4.764, 8.791], [3.702, 1.067, 4.929], [2.414, 9.436, 6.001], [1.315, 0.93, 6.91], [7.705, 4.818, 9.557], [3.969, 2.678, 7.245], [9.482, 0.551, 6.567], [0.264, 9.645, 7.858], [9.919, 3.057, 2.081], [8.913, 5.485, 0.798], [10.863, 5.835, 3.1], [9.8, 6.128, 5.917], [7.527, 4.109, 6.365], [10.979, 0.836, 9.124], [5.896, 5.126, 0.491], [9.748, 3.528, 8.137], [3.612, 6.731, 0.841], [1.867, 7.768, 3.752]], "O": [[1.049, 5.803, 5.151], [0.801, 0.33, 4.421], [5.657, 0.746, 0.717], [1.396, 10.001, 2.611], [0.662, 7.588, 6.605], [10.338, 8.079, 1.67], [2.506, 1.616, 9.464], [1.271, 3.394, 3.142], [8.302, 7.19, 10.156]], "Si": [[9.48, 9.468, 1.424], [4.399, 9.365, 9.752], [9.742, 9.789, 10.308], [2.71, 6.738, 10.291], [3.911, 10.276, 7.391], [7.301, 5.665, 1.788], [6.25, 10.635, 10.959], [11.049, 1.462, 5.833], [9.615, 1.617, 8.144], [10.87, 3.922, 3.419], [2.189, 0.064, 5.492], [6.336, 4.932, 5.036], [5.162, 10.987, 5.414], [9.44, 4.304, 6.417], [5.006, 8.65, 4.642], [7.012, 5.115, 7.854], [7.17, 9.174, 1.618], [8.583, 7.597, 6.201], [0.425, 6.324, 10.321], [5.436, 7.048, 0.416], [10.461, 6.452, 1.352], [2.909, 1.313, 7.882], [7.319, 7.954, 9.02], [4.439, 1.926, 3.342], [4.286, 5.1, 1.452], [11.053, 4.011, 9.578], [0.64, 8.803, 9.618], [0.995, 1.951, 10.05], [5.516, 7.049, 6.402], [4.533, 6.541, 8.687], [9.521, 9.74, 7.321], [9.132, 6.147, 4.076]]}}, "structure_relaxed_by_dft": {"cubic_cell_side_angstrom": 11.181, "positions_angstrom": {"B": [[8.766, 2.408, 2.851], [9.718, 1.788, 11.055], [8.644, 0.903, 3.658], [2.475, 8.788, 10.548], [8.274, 9.089, 3.611], [1.814, 8.708, 2.523], [0.425, 10.896, 3.224], [6.618, 8.049, 3.412], [10.147, 0.152, 2.436], [6.765, 1.023, 5.164], [9.021, 2.408, 4.574], [2.863, 8.466, 4.731], [10.189, 1.656, 1.534], [7.987, 10.823, 9.666], [0.165, 6.47, 5.932], [4.91, 3.524, 4.573], [0.508, 11.136, 7.999], [6.304, 2.441, 4.302], [7.139, 1.866, 2.832], [7.511, 2.668, 5.521], [8.403, 1.059, 5.49], [2.501, 3.825, 3.223], [9.076, 10.443, 3.318], [8.382, 5.889, 10.516], [4.567, 3.701, 8.044], [7.677, 3.355, 3.696], [2.674, 8.076, 0.987], [1.125, 8.816, 6.765], [0.93, 6.52, 3.919], [8.84, 3.78, 9.442], [9.377, 0.632, 9.942], [9.481, 4.021, 0.874], [4.082, 2.486, 5.71], [6.249, 4.734, 10.159], [5.842, 1.368, 1.869], [4.023, 4.008, 3.066]], "C": [[10.358, 3.107, 5.114], [5.561, 7.805, 9.776], [7.185, 7.01, 7.357], [8.343, 9.545, 8.846], [9.576, 3.295, 10.714], [6.6, 7.423, 1.859], [7.604, 4.973, 3.56], [8.074, 7.749, 4.26], [5.299, 4.765, 8.798], [3.68, 1.049, 4.913], [2.374, 9.402, 5.95], [1.309, 0.905, 6.932], [7.717, 4.817, 9.543], [3.938, 2.692, 7.236], [9.513, 0.523, 6.536], [0.29, 9.607, 7.831], [10.002, 3.121, 2.073], [8.922, 5.523, 0.787], [10.84, 5.861, 3.103], [9.789, 6.108, 5.9], [7.513, 4.073, 6.361], [10.956, 0.742, 9.133], [5.912, 5.162, 0.473], [9.738, 3.485, 8.151], [3.629, 6.773, 0.859], [1.834, 7.774, 3.761]], "O": [[1.054, 5.764, 5.146], [0.758, 0.395, 4.456], [5.707, 0.752, 0.682], [1.321, 10.016, 2.683], [0.669, 7.521, 6.642], [10.413, 8.121, 1.628], [2.447, 1.618, 9.492], [1.301, 3.451, 3.295], [8.281, 7.198, 10.14]], "Si": [[9.529, 9.494, 1.373], [4.403, 9.38, 9.779], [9.753, 9.833, 10.222], [2.736, 6.768, 10.291], [3.931, 10.351, 7.485], [7.319, 5.669, 1.778], [6.257, 10.646, 10.949], [11.07, 1.44, 5.822], [9.6, 1.564, 8.143], [10.893, 3.944, 3.473], [2.193, 0.051, 5.508], [6.305, 4.927, 5.042], [5.143, 11.008, 5.495], [9.443, 4.268, 6.425], [5.015, 8.691, 4.637], [7.02, 5.103, 7.846], [7.219, 9.141, 1.58], [8.581, 7.573, 6.191], [0.444, 6.286, 10.308], [5.451, 7.063, 0.373], [10.453, 6.471, 1.349], [2.871, 1.343, 7.909], [7.311, 7.958, 8.984], [4.434, 1.929, 3.328], [4.328, 5.132, 1.495], [11.031, 3.922, 9.603], [0.622, 8.776, 9.596], [0.93, 1.849, 10.123], [5.505, 7.024, 6.367], [4.53, 6.545, 8.659], [9.545, 9.74, 7.284], [9.12, 6.129, 4.065]]}}, "run_times": ["melt and quenches on learned NEPs in LAMMPS, and an anneal on PET-MAD-S 1.6, 6 runs (97 to 103 atoms): 2,668 to 4,630 s each on 4 vCPUs (AMD EPYC, Intel Xeon).", "r²SCAN+rVV10 relaxation in VASP, 6 runs (97 to 103 atoms): 407 to 1,862 s each on 16 vCPUs (AMD EPYC).", "r²SCAN response to a field in VASP, with no result, 2 runs: 69 to 73 s each on 16 vCPUs (AMD EPYC).", "r²SCAN+rVV10 elastic constants in VASP, 6 runs (97 to 103 atoms): 636 to 1,806 s each on 16 vCPUs (AMD EPYC, Intel Xeon).", "HSE06 levels in VASP, 4 runs (97 to 103 atoms): 55 to 183 s each on 16 vCPUs (AMD EPYC, Intel Xeon).", "r²SCAN optical spectrum in VASP, 4 runs (97 to 103 atoms): 426 to 584 s each on 16 vCPUs (AMD EPYC, Intel Xeon).", "r²SCAN response to a field in VASP, 2 runs (97 to 103 atoms): 1,617 to 1,803 s each on 16 vCPUs (AMD EPYC).", "r²SCAN response to a field in VASP (again, by damped steps, as the Born charges had missed their sum rule), 2 runs (97 to 103 atoms): 3,603 to 6,299 s each on 16 vCPUs (Intel Xeon).", "r²SCAN+rVV10 force constants in VASP, 2 runs (97 to 103 atoms): 731 to 811 s each on 16 vCPUs (AMD EPYC)."]}